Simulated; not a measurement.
{"series": "added X (4.9 per nm², or 3/4 for each (1×1) cell of the unreconstructed face), on bare Si₀.₅Ge₀.₅(100), with buckled dimers (p(2×2))", "what_changes": "the halogen X", "about": "These values are gathered from the members' own records, and the series may have further members that aren't given here. A pair of members is compared in the methods that have both. The methods disagree on it if two put it in opposite orders, each by more than any stated margin, and it's otherwise too close to tell if one is within that margin. Signs are counted likewise. A percentage is null where the mean size is within the margin. Agreement between methods doesn't show that they're right.", "quantities": [{"quantity": "the mean energy of 1/2 X₂(g) → X(surface), in eV", "methods_and_checks": ["r²SCAN+rVV10, on the lowest structures that a search on learned potentials and DFT's relaxations found. A mean or a change counts from the starting surface. RPBE, rev-vdW-DF2 and HSE06 are single points on the r²SCAN+rVV10 structures and lattice, and of those only rev-vdW-DF2 has dispersion. The cell keeps the untreated lattice, so a modified layer can be strained. Energies have no zero-point, thermal or spin–orbit terms, and none is a barrier. Against measurements, r²SCAN+rVV10 overbound atoms on metals by a mean 12% of their bonds (28% for halogens), where RPBE erred by 5%, and its shifts of levels were off by 38%. Both missed our marks. No binding energy was checked on a semiconductor."], "members": [{"member": "F", "note": "Back bonds broken in the cell: 9. Added atoms that lie beneath a neighbour: 0. Atoms other than H, N, O, S and halogens that lie over 1.2 Å from the starting places that they best match: 2 Ge (up to 4.1 Å) and 2 Si (up to 3.9 Å). New bonds among the surface's own atoms: 4 Ge–Ge, 2 Si–Si and 2 Ge–Si.", "r²SCAN+rVV10": -4.63, "RPBE": -4.11, "rev-vdW-DF2": -4.35, "HSE06": -4.52}, {"member": "Cl", "note": "The added atoms lie on the surface, and break none of its back bonds.", "r²SCAN+rVV10": -2.54, "RPBE": -2.05, "rev-vdW-DF2": -2.28, "HSE06": -2.36}, {"member": "Br", "note": "The added atoms lie on the surface, and break none of its back bonds.", "r²SCAN+rVV10": -2.21, "RPBE": -1.69, "rev-vdW-DF2": -1.97, "HSE06": -2.01}], "agreement": {"margin": 0.03, "all methods": {"on_each_member's_sign": {"agree": 3, "disagree": 0}, "on_each_pair's_order": {"agree": 3, "disagree": 0}}, "RPBE against r²SCAN+rVV10": {"on_each_member's_sign": {"agree": 3, "disagree": 0}, "on_each_pair's_order": {"agree": 3, "disagree": 0}, "mean_difference": 0.51, "mean_absolute_difference_as_percent_of_the_mean_size": 16.3, "mean_absolute_difference_in_changes_between_members_as_percent_of_their_mean_size": 1.2}, "rev-vdW-DF2 against r²SCAN+rVV10": {"on_each_member's_sign": {"agree": 3, "disagree": 0}, "on_each_pair's_order": {"agree": 3, "disagree": 0}, "mean_difference": 0.26, "mean_absolute_difference_as_percent_of_the_mean_size": 8.3, "mean_absolute_difference_in_changes_between_members_as_percent_of_their_mean_size": 1.7}, "HSE06 against r²SCAN+rVV10": {"on_each_member's_sign": {"agree": 3, "disagree": 0}, "on_each_pair's_order": {"agree": 3, "disagree": 0}, "mean_difference": 0.163, "mean_absolute_difference_as_percent_of_the_mean_size": 5.2, "mean_absolute_difference_in_changes_between_members_as_percent_of_their_mean_size": 3.7}}}, {"quantity": "the rise of the vacuum level over the slab's inside, in eV", "methods_and_checks": [{"for": ["F"], "about": "r²SCAN+rVV10, on the lowest structures that a search on learned potentials and DFT's relaxations found. A mean or a change counts from the starting surface. RPBE, rev-vdW-DF2 and HSE06 are single points on the r²SCAN+rVV10 structures and lattice, and of those only rev-vdW-DF2 has dispersion. The cell keeps the untreated lattice, so a modified layer can be strained. Energies have no zero-point, thermal or spin–orbit terms, and none is a barrier. Against measurements, r²SCAN+rVV10 overbound atoms on metals by a mean 12% of their bonds (28% for halogens), where RPBE erred by 5%, and its shifts of levels were off by 38%. Both missed our marks. No binding energy was checked on a semiconductor. A rebuilt layer's shift of levels depends on the structure that its search ended in, which all the methods share. In 76 such layers a second search moved it by a mean 22% (0.24 eV) in r²SCAN+rVV10, and by up to 2 eV, with a change of sign. It moved 78 plain overlayers' shifts by a mean 4%, and seven of those by 0.05 to 0.5 eV."}, {"for": ["Cl", "Br"], "about": "r²SCAN+rVV10, on the lowest structures that a search on learned potentials and DFT's relaxations found. A mean or a change counts from the starting surface. RPBE, rev-vdW-DF2 and HSE06 are single points on the r²SCAN+rVV10 structures and lattice, and of those only rev-vdW-DF2 has dispersion. The cell keeps the untreated lattice, so a modified layer can be strained. Energies have no zero-point, thermal or spin–orbit terms, and none is a barrier. Against measurements, r²SCAN+rVV10 overbound atoms on metals by a mean 12% of their bonds (28% for halogens), where RPBE erred by 5%, and its shifts of levels were off by 38%. Both missed our marks. No binding energy was checked on a semiconductor."}], "members": [{"member": "F", "r²SCAN+rVV10": 0.63, "RPBE": 0.65, "rev-vdW-DF2": 0.67, "HSE06": 0.73}, {"member": "Cl", "r²SCAN+rVV10": 0.84, "RPBE": 0.88, "rev-vdW-DF2": 0.89, "HSE06": 0.94}, {"member": "Br", "r²SCAN+rVV10": 0.67, "RPBE": 0.69, "rev-vdW-DF2": 0.7, "HSE06": 0.76}], "agreement": {"margin": 0.03, "all methods": {"on_each_member's_sign": {"agree": 3, "disagree": 0}, "on_each_pair's_order": {"agree": 2, "disagree": 0, "too_close_to_tell": 1}}, "RPBE against r²SCAN+rVV10": {"on_each_member's_sign": {"agree": 3, "disagree": 0}, "on_each_pair's_order": {"agree": 3, "disagree": 0}, "mean_difference": 0.0267, "mean_absolute_difference_as_percent_of_the_mean_size": 3.7, "mean_absolute_difference_in_changes_between_members_as_percent_of_their_mean_size": 9.5}, "rev-vdW-DF2 against r²SCAN+rVV10": {"on_each_member's_sign": {"agree": 3, "disagree": 0}, "on_each_pair's_order": {"agree": 2, "disagree": 0, "too_close_to_tell": 1}, "mean_difference": 0.04, "mean_absolute_difference_as_percent_of_the_mean_size": 5.6, "mean_absolute_difference_in_changes_between_members_as_percent_of_their_mean_size": 9.5}, "HSE06 against r²SCAN+rVV10": {"on_each_member's_sign": {"agree": 3, "disagree": 0}, "on_each_pair's_order": {"agree": 2, "disagree": 0, "too_close_to_tell": 1}, "mean_difference": 0.0967, "mean_absolute_difference_as_percent_of_the_mean_size": 13.6, "mean_absolute_difference_in_changes_between_members_as_percent_of_their_mean_size": 4.8}}}, {"quantity": "the energy to take off GeX₄(g), in eV", "methods_and_checks": ["r²SCAN+rVV10. Each value is one local removal from the lowest structure that a search found, with ligands from within 5 Å. What stays behind was only relaxed, so a value is an upper bound, and can jump by several eV between members with the atom that was within reach and how well its hole heals. All the methods share those structures, so their agreement doesn't make such a jump a trend in etching. None has been checked against a measurement. RPBE, rev-vdW-DF2 and HSE06 are single points on the r²SCAN+rVV10 structures and lattice, and of those only rev-vdW-DF2 has dispersion. The cell keeps the untreated lattice, so a modified layer can be strained. Energies have no zero-point, thermal or spin–orbit terms, and none is a barrier."], "members": [{"member": "F", "note": "Bonds cut: 3 Ge–Ge and 4 Si–F. It had none of its 4 ligands, and took 4 from other atoms. Its own record lists a doubt.", "r²SCAN+rVV10": 7.35, "RPBE": 6.14, "rev-vdW-DF2": 6.94, "HSE06": 7.08}, {"member": "Cl", "note": "Bonds cut: 2 Ge–Si, 1 Ge–Ge and 3 Si–Cl. It had 1 of its 4 ligands, and took 3 from other atoms.", "r²SCAN+rVV10": 6.87, "RPBE": 5.1, "rev-vdW-DF2": 6.1, "HSE06": 6.41}, {"member": "Br", "note": "Bonds cut: 2 Ge–Ge, 1 Ge–Si and 3 Si–Br. It had 1 of its 4 ligands, and took 3 from other atoms.", "r²SCAN+rVV10": 6.53, "RPBE": 4.63, "rev-vdW-DF2": 5.74, "HSE06": 5.89}], "agreement": {"margin": 0.03, "all methods": {"on_each_member's_sign": {"agree": 3, "disagree": 0}, "on_each_pair's_order": {"agree": 3, "disagree": 0}}, "RPBE against r²SCAN+rVV10": {"on_each_member's_sign": {"agree": 3, "disagree": 0}, "on_each_pair's_order": {"agree": 3, "disagree": 0}, "mean_difference": -1.63, "mean_absolute_difference_as_percent_of_the_mean_size": 23.5, "mean_absolute_difference_in_changes_between_members_as_percent_of_their_mean_size": 84.1}, "rev-vdW-DF2 against r²SCAN+rVV10": {"on_each_member's_sign": {"agree": 3, "disagree": 0}, "on_each_pair's_order": {"agree": 3, "disagree": 0}, "mean_difference": -0.657, "mean_absolute_difference_as_percent_of_the_mean_size": 9.5, "mean_absolute_difference_in_changes_between_members_as_percent_of_their_mean_size": 46.3}, "HSE06 against r²SCAN+rVV10": {"on_each_member's_sign": {"agree": 3, "disagree": 0}, "on_each_pair's_order": {"agree": 3, "disagree": 0}, "mean_difference": -0.457, "mean_absolute_difference_as_percent_of_the_mean_size": 6.6, "mean_absolute_difference_in_changes_between_members_as_percent_of_their_mean_size": 45.1}}}, {"quantity": "the energy to take off SiX(g), in eV", "methods_and_checks": ["r²SCAN+rVV10. Each value is one local removal from the lowest structure that a search found, with ligands from within 5 Å. What stays behind was only relaxed, so a value is an upper bound, and can jump by several eV between members with the atom that was within reach and how well its hole heals. All the methods share those structures, so their agreement doesn't make such a jump a trend in etching. None has been checked against a measurement. RPBE, rev-vdW-DF2 and HSE06 are single points on the r²SCAN+rVV10 structures and lattice, and of those only rev-vdW-DF2 has dispersion. The cell keeps the untreated lattice, so a modified layer can be strained. Energies have no zero-point, thermal or spin–orbit terms, and none is a barrier."], "members": [{"member": "Cl", "note": "Bonds cut: 3 Ge–Si. It had 1 of its 1 ligand already. Its own record lists a doubt.", "r²SCAN+rVV10": 4.95, "RPBE": 3.69, "rev-vdW-DF2": 4.31, "HSE06": 4.63}, {"member": "Br", "note": "Bonds cut: 3 Ge–Si. It had 1 of its 1 ligand already. Its own record lists a doubt.", "r²SCAN+rVV10": 4.95, "RPBE": 3.56, "rev-vdW-DF2": 4.29, "HSE06": 4.57}], "agreement": {"margin": 0.03, "all methods": {"on_each_member's_sign": {"agree": 2, "disagree": 0}, "on_each_pair's_order": {"agree": 0, "disagree": 0, "too_close_to_tell": 1}}, "RPBE against r²SCAN+rVV10": {"on_each_member's_sign": {"agree": 2, "disagree": 0}, "on_each_pair's_order": {"agree": 0, "disagree": 0, "too_close_to_tell": 1}, "mean_difference": -1.33, "mean_absolute_difference_as_percent_of_the_mean_size": 26.8, "mean_absolute_difference_in_changes_between_members_as_percent_of_their_mean_size": null}, "rev-vdW-DF2 against r²SCAN+rVV10": {"on_each_member's_sign": {"agree": 2, "disagree": 0}, "on_each_pair's_order": {"agree": 0, "disagree": 0, "too_close_to_tell": 1}, "mean_difference": -0.65, "mean_absolute_difference_as_percent_of_the_mean_size": 13.1, "mean_absolute_difference_in_changes_between_members_as_percent_of_their_mean_size": null}, "HSE06 against r²SCAN+rVV10": {"on_each_member's_sign": {"agree": 2, "disagree": 0}, "on_each_pair's_order": {"agree": 0, "disagree": 0, "too_close_to_tell": 1}, "mean_difference": -0.35, "mean_absolute_difference_as_percent_of_the_mean_size": 7.1, "mean_absolute_difference_in_changes_between_members_as_percent_of_their_mean_size": null}}}, {"quantity": "the energy to take off GeX(g), in eV", "methods_and_checks": ["r²SCAN+rVV10. Each value is one local removal from the lowest structure that a search found, with ligands from within 5 Å. What stays behind was only relaxed, so a value is an upper bound, and can jump by several eV between members with the atom that was within reach and how well its hole heals. All the methods share those structures, so their agreement doesn't make such a jump a trend in etching. None has been checked against a measurement. RPBE, rev-vdW-DF2 and HSE06 are single points on the r²SCAN+rVV10 structures and lattice, and of those only rev-vdW-DF2 has dispersion. The cell keeps the untreated lattice, so a modified layer can be strained. Energies have no zero-point, thermal or spin–orbit terms, and none is a barrier."], "members": [{"member": "Cl", "note": "Bonds cut: 3 Ge–Ge, 1 Ge–Si and 1 Si–Cl. It had none of its 1 ligand, and took 1 from other atoms. Its own record lists a doubt.", "r²SCAN+rVV10": 4.75, "RPBE": 3.42, "rev-vdW-DF2": 4.12, "HSE06": 4.34}, {"member": "Br", "note": "Bonds cut: 3 Ge–Si, 1 Ge–Ge and 1 Si–Br. It had none of its 1 ligand, and took 1 from other atoms. With the rest in its lowest known form it would be 4.37 eV in r²SCAN+rVV10. Its own record lists a doubt.", "r²SCAN+rVV10": 4.63, "RPBE": 3.12, "rev-vdW-DF2": 3.93, "HSE06": 4.2}], "agreement": {"margin": 0.03, "all methods": {"on_each_member's_sign": {"agree": 2, "disagree": 0}, "on_each_pair's_order": {"agree": 1, "disagree": 0}}, "RPBE against r²SCAN+rVV10": {"on_each_member's_sign": {"agree": 2, "disagree": 0}, "on_each_pair's_order": {"agree": 1, "disagree": 0}, "mean_difference": -1.42, "mean_absolute_difference_as_percent_of_the_mean_size": 30.3, "mean_absolute_difference_in_changes_between_members_as_percent_of_their_mean_size": 150.0}, "rev-vdW-DF2 against r²SCAN+rVV10": {"on_each_member's_sign": {"agree": 2, "disagree": 0}, "on_each_pair's_order": {"agree": 1, "disagree": 0}, "mean_difference": -0.665, "mean_absolute_difference_as_percent_of_the_mean_size": 14.2, "mean_absolute_difference_in_changes_between_members_as_percent_of_their_mean_size": 58.3}, "HSE06 against r²SCAN+rVV10": {"on_each_member's_sign": {"agree": 2, "disagree": 0}, "on_each_pair's_order": {"agree": 1, "disagree": 0}, "mean_difference": -0.42, "mean_absolute_difference_as_percent_of_the_mean_size": 9.0, "mean_absolute_difference_in_changes_between_members_as_percent_of_their_mean_size": 16.7}}}]}